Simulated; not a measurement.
{"formula": "In2TiF6", "space_group": "C2/m", "property": "relaxed structure and formation energy", "method": {"name": "r²SCAN+U+rVV10 (U = 1.4 eV on Ti)", "program": "dft", "known_error": "On oxides and halides with a U in our tests, it missed measured formation enthalpies by 0.03 eV per atom and volumes by 2% on average; but in 131 F-rich crystals, r²SCAN+rVV10, mostly without a U, made every volume smaller than the measured one, by 6% on average. Its competing phases and elements may have used any of our builds. Put on one zero, their energies agreed within 0.13 meV per atom in nine of ten, but about one magnetic run in fifty ended in another state."}, "notes": ["The hull is built from a list of measured and predicted phases of these elements, in the same method. Most of those were relaxed by a learned potential and then loosely by DFT, which in a few left the potential's cell as it was.", "The energies of the metals with a U, and of O₂, F₂ and Cl₂, each have a shift that is fitted to measured formation enthalpies.", "In our tests on fluorides of Cr and Co, the method favoured the metal's higher valence by about 0.2 eV per metal atom, which bears on the energy above the hull.", "A label such as F1 counts that element's sites, in the structure's order.", "The formation energy is relative to fcc In, Ti's fitted energy and F₂'s fitted energy.", "In our tests on five chlorides and bromides, the gap in r²SCAN with a U was up to 1.5 eV too narrow. We have tested no fluoride, whose gap may be several eV too narrow."], "structure": {"cell": {"a": 6.455, "b": 7.34, "c": 6.863, "beta": 110.77}, "sites": [["In", "4i", 0.3517, 0, 0.673], ["Ti", "2a", 0, 0, 0], ["F", "4i", 0.3006, 0, 0.018], ["F", "8j", 0.0617, 0.1777, 0.2073]], "relaxed_in": "r²SCAN+U+rVV10 (U = 1.4 eV on Ti)", "before_relaxation": {"source": "a calculated one from the Alexandria database", "space_group": "C2/m", "cell": {"a": 7.045, "b": 7.749, "c": 6.592, "beta": 112.73}, "sites": [["In", "4i", 0.3574, 0, 0.6682], ["Ti", "2a", 0, 0, 0], ["F", "4i", 0.2777, 0, 0.0121], ["F", "8j", 0.0718, 0.1702, 0.2223]]}}, "values": {"formation_energy_eV_per_atom": -2.858, "energy_above_hull_meV_per_atom": 29, "band_gap_eV": 1.45, "gap_is_direct": false, "least_direct_gap_eV": 1.64, "density_g_per_cm3": 4.28, "volume_Å3_per_atom": 16.89, "magnetic_order": "none", "dimensions_of_bonding": 2, "is_polar": false, "nearest_neighbours_Å": {"Ti–F": 1.87, "In–F": 2.48}, "neighbours": {"In": "4 F (1 at 2.48 and 3 at 2.50 Å) [InF₄, all to one side, with angles of 65, 72, 77 and 142°]", "Ti": "6 F (4 at 1.87 and 2 at 1.90 Å) [TiF₆ octahedron]", "F1": "1 Ti at 1.90 Å and 2 In at 2.48 and 2.50 Å", "F2": "1 Ti at 1.87 Å and 1 In at 2.50 Å (Ti–F–In 151°)"}, "shortest_distances_of_other_pairs_Å": {"In–In": 3.54, "In–Ti": 3.72}, "lowest_mixture_of_other_formulas": [{"formula": "TiF3", "space_group": "C2/c", "share_of_atoms": 0.444, "formation_energy_eV_per_atom": -3.678, "structure_is_from": "the Materials Project"}, {"formula": "InF3", "space_group": "Pnma", "share_of_atoms": 0.444, "formation_energy_eV_per_atom": -2.819, "structure_is_by_analogy": true}, {"formula": "In", "share_of_atoms": 0.111}], "energy_above_that_mixture_meV_per_atom": 29}, "notes_on_the_results": {"notes": ["DFT reaches this structure both by itself and after a learned potential has taken the relaxation's first steps. No distortion of lower symmetry was looked for, except any that an order of spins or orbitals brings, so the crystal may be unstable against one.", "Through its 4 F, In shares an edge with 1 In, and corners with 4 Ti. Through its 6 F, Ti shares corners with 8 In.", "The strongest bonds, judged by their lengths, form layers, and the shortest contact between those is In–F at 3.34 Å.", "The InF₃ in the mixture lies 9 meV per atom below a measured form, which is in space group R-3c (COD 1535574).", "An estimate puts this formula's other structure higher. It rests on a stored DFT result in the DFT code's r²SCAN+U, shifted by a fit to the scale of the DFT code's r²SCAN+U+rVV10. Only the shift depends on a structure that a learned potential relaxed.", "No moments survive from a start with parallel spins.", "Occupations of the d shells' natural orbitals, out of 1 for each spin, with U = 1.4 eV on Ti: Ti, 0.26, 0.25, 0.16, 0.15 × 2 in both spins.", "The band gap is indirect, from Γ to the zone-boundary point k = (0, 1, 0). The least direct gap lies at Γ. Here k is in the reciprocal axes of the conventional cell."]}, "run_times": {"relaxation_and_ground_state": ["The learned potential PET-MAD, first guess at the structure, which DFT may not use (9 atoms): 15 s on 4 vCPUs (AMD EPYC).", "r²SCAN+U+rVV10 single point, 2 runs (9 atoms, 63 k-points, spin-polarised): 11 s each on 4 vCPUs (AMD EPYC).", "r²SCAN+U+rVV10 relaxation, 2 runs (9 atoms): 8 s (256 k-points, 2 steps) and 9 s (63 k-points, 8 steps) on 16 vCPUs (AMD EPYC).", "r²SCAN+U+rVV10 relaxation, 2 runs (9 atoms, 45 k-points): 13 s (4 steps) and 14 s (6 steps) on 4 vCPUs (AMD EPYC).", "r²SCAN+U+rVV10 single point with band energies, 2 runs (9 atoms, 256 k-points): 7 s (bands at 18 k-points) and 9 s (bands at 135 k-points) on 16 vCPUs (AMD EPYC).", "Together these used 13 vCPU-minutes."]}}